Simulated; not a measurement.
{"formula": "CdS", "space_group": "P6_3mc", "property": "point defect", "of": {"defect": "Cd on S's site", "site": ["S", "2b", "1/3", "2/3", 0.2917]}, "method": {"name": "HSE06 supercell at one k-point, with the atoms held where r²SCAN+rVV10 left them after a search in PBEsol, and corrected for its size", "program": "VASP 6.6.1, with our DFT code for the band gap and the permittivities, and pydefect 0.10.1 for the correction"}, "notes": ["Charges from +2 to −4 were calculated, in a supercell of 84 atoms whose images lie 11.0 Å apart. There, at one mean-value k-point, away from Γ, VASP relaxed 25 defect structures with PBEsol, and then, with r²SCAN+rVV10, the best at each charge that the defect held. A relaxation stops, often at its first step in the second functional, once it is predicted to gain under 4 meV more in the first or 8 meV in the second, and that gain is counted. One that runs out of steps may have up to 50 meV left. The size correction (after Kumagai and Oba) uses a static permittivity of 8.8 to 8.9 by axis. Of three sites it is on the one that is lowest at a charge of −4, by 0.06 and 0.22 eV in PBEsol. Its other charges were started only there, and on another site its levels may differ.", "Only the nearest neighbours are listed, so longer bonds may be left out.", "The remaining notes are on the crystal's structure and ground state.", "A crystal with this formula and space group has been made, but this one began from another, predicted structure, and needn't have the same arrangement of atoms.", "The gap in r²SCAN+rVV10 is typically 20 to 30% too narrow, by our tests."], "caution": "Some of these results are doubtful; see the notes after them.", "values": {"host_band_gap_eV": 2.17, "stable_charges": null, "transition_levels": [{"charges": "+2/0", "above_valence_band_eV": null, "below_conduction_band_eV": null}]}, "structure": {"cell": {"a": 4.139, "c": 20.245}, "sites": [["Cd", "2a", 0, 0, 0], ["Cd", "2b", "1/3", "2/3", 0.1665], ["Cd", "2b", "1/3", "2/3", 0.8332], ["S", "2a", 0, 0, 0.1252], ["S", "2b", "1/3", "2/3", 0.2917], ["S", "2b", "1/3", "2/3", 0.9584]], "relaxed_in": "r²SCAN+rVV10", "starting_structure": "a calculated one from the Alexandria database"}, "ground_state": {"method": "r²SCAN+rVV10", "program": "our DFT code", "energy_above_hull_meV_per_atom": 0, "magnetic_order": "none"}, "notes_on_the_results": {"notes": ["VASP then ran HSE06 on three of the defect's structures and on the perfect cell, with the atoms held. Those are the states that were stable in r²SCAN or might become so, and the hybrid hasn't tested any other charge. The valence-band top is the perfect cell's highest level, moved by r²SCAN's step from its k-point to the true top, and the gap of 2.2 eV is HSE06's by our DFT code.", "As the Fermi level rises through the gap, the defect's charge seems to go from +2 to 0. (+2/0) isn't settled: at a charge of +1, the search for a trapped electron found only one that has at most a quarter of its orbital on any one atom, and whose depth this method can't give. Such a carrier can still be a small polaron that one atom shares with its neighbours. By r²SCAN or r²SCAN+rVV10, with the self-interaction taken out, most that we examined had over two thirds of their orbital on seven atoms. Whatever that state's energy, the charges +2 and 0 cross 1.88 eV above the valence-band top and 0.29 eV below the conduction-band bottom. The charge of 0 may not be stable at all, since the state at a charge of +1 may lie lower. No negative state was found to be stable in the gap.", "Counting from the valence-band top, the study from r²SCAN+rVV10's energies, in the same gap, has (+2/0) unsettled at 1.66 eV.", "At a charge of 0, it has 4 Cd at 2.73 to 2.81 Å, where S had 4 Cd at 2.53 Å, and lies 0.5 Å off the site, and 3 Cd atoms have moved 0.6 to 0.7 Å off their sites. At a charge of +2, it has 4 Cd at 3.05 to 3.19 Å, where S had 4 Cd at 2.53 Å, and lies 0.4 Å off the site, and one Cd atom has moved 1.0 Å away from the defect's site."], "on_the_method": {"known_error": "This sort of defect wasn't checked systematically, but donors' levels deeper than 0.1 eV were 0.3 eV from measured ones on average, and anion vacancies' 0.5 eV."}}, "run_times": {"this_property": ["Our DFT code, r²SCAN single point, 2 runs (12 atoms): 14 s (72 k-points) and 17 s (162 k-points) on 4 vCPUs (Intel Xeon).", "Our DFT code, r²SCAN single point with band energies, 2 runs (12 atoms, 72 k-points): 14 s (bands at 3 k-points) and 25 s (bands at 32 k-points) on 4 vCPUs (Intel Xeon).", "Our DFT code, HSE06 single point (12 atoms, 72 k-points): 48 s on 16 vCPUs (AMD EPYC).", "Our DFT code, r²SCAN single point with band energies (12 atoms, 98 k-points, bands at 4 k-points): 17 s on 4 vCPUs (AMD EPYC).", "Our DFT code, r²SCAN DFPT Γ-point phonons, permittivity and Born charges with their ground state (12 atoms, 98 k-points, 200-point k-mesh for the density and further k-points of its own for the field's response): 59 s on 16 vCPUs (AMD EPYC).", "pydefect, finite-size charge corrections, 35 runs: 2 to 7 s each on 4 vCPUs, summing to 89 s.", "Its runs, timed or not, include those on the perfect crystal, and the semilocal search for the defect's structures."]}}